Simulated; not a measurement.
{"formula": "La2RuRh3", "space_group": "P6_3/mmc", "property": "relaxed structure and formation energy", "method": {"name": "r²SCAN", "program": "dft", "known_error": "On alloys and other crystals with few anions or none in our tests, it missed measured formation enthalpies by 0.05 eV per atom and volumes by 1.5% on average. Its competing phases and elements may have used any of our builds. Put on one zero, their energies agreed within 0.13 meV per atom in nine of ten, but about one magnetic run in fifty ended in another state."}, "notes": ["A learned potential took the relaxation's first steps, and DFT finished it. No distortion of lower symmetry was looked for, except any that an order of spins or orbitals brings, so the crystal may be unstable against one.", "The hull is built from a list of measured and predicted phases of these elements, in the same method. Most of those were relaxed by a learned potential and then loosely by DFT, which in a few left the potential's cell as it was.", "In our tests the cohesive energies of 22 transition metals missed by 0.4 eV per atom on average, and a compound carries its elements' errors in proportion.", "The states at the Fermi level are averaged over about 0.1 eV.", "The formation energy is relative to double hcp La, hcp Ru and fcc Rh.", "Our list of phases has no other structure of this formula, so none was compared."], "values": {"formation_energy_eV_per_atom": -0.55, "energy_above_hull_meV_per_atom": 86, "cohesive_energy_eV_per_atom": 5.63, "band_gap_eV": 0.0, "states_at_fermi_level_per_eV_per_atom": 0.48, "unenhanced_sommerfeld_coefficient_mJ_per_K2_per_mol_of_atoms": 1.13, "density_g_per_cm3": 10.16, "volume_Å3_per_atom": 18.72, "magnetic_order": "none", "dimensions_of_bonding": 3, "is_polar": false, "nearest_neighbours_Å": {"Ru–Rh": 2.69, "La–Rh": 3.15}, "neighbours": {"La": "9 Rh (6 at 3.15 and 3 at 3.21 Å), 4 La (1 at 3.19 and 3 at 3.36 Å) and 3 Ru at 3.19 Å", "Ru": "6 Rh at 2.69 Å and 6 La at 3.19 Å [icosahedron]", "Rh": "2 Ru at 2.69 Å, 4 Rh (2 at 2.69 and 2 at 2.74 Å) and 6 La (4 at 3.15 and 2 at 3.21 Å) [icosahedron]"}, "lowest_mixture_of_other_formulas": [{"formula": "LaRh2", "space_group": "Fd-3m", "share_of_atoms": 0.5, "formation_energy_eV_per_atom": -0.731, "structure_is_from": "the Materials Project"}, {"formula": "LaRh", "space_group": "P6_3/mmc", "share_of_atoms": 0.333, "formation_energy_eV_per_atom": -0.812, "structure_is_from": "Alexandria"}, {"formula": "Ru", "share_of_atoms": 0.167}], "energy_above_that_mixture_meV_per_atom": 86}, "structure": {"cell": {"a": 5.434, "c": 8.787}, "sites": [["La", "4f", "1/3", "2/3", 0.0684], ["Ru", "2a", 0, 0, 0], ["Rh", "6h", 0.8348, 0.6696, 0.25]], "relaxed_in": "r²SCAN", "before_relaxation": {"source": "a guess, made by putting other elements into a known structure and scaling its cell", "space_group": "P6_3/mmc", "cell": {"a": 5.484, "c": 8.898}, "sites": [["La", "4f", "1/3", "2/3", 0.0661], ["Ru", "2a", 0, 0, 0], ["Rh", "6h", 0.8303, 0.6606, 0.25]]}}, "notes_on_the_results": {"notes": ["No lower state came from starting with parallel or opposed spins."]}, "run_times": {"relaxation_and_ground_state": ["The learned potential PET-MAD, first guess at the structure, which DFT may not use (12 atoms): 11 s on 4 vCPUs (AMD EPYC).", "r²SCAN single point, 8 runs (12 atoms): from 8 s (196 k-points, light settings) to 34 s (196 k-points, spin-polarised, light settings) on 4 vCPUs, summing to 2.5 min.", "r²SCAN single point, 3 runs (24 atoms, spin-polarised, light settings): from 25 s (98 k-points) to 39 s (96 k-points) on 16 vCPUs (Intel Xeon), summing to 94 s.", "r²SCAN relaxation, 2 runs (12 atoms): 7 s (245 k-points, 5 steps) and 10 s (486 k-points, 4 steps) on 16 vCPUs.", "r²SCAN single point with band energies (12 atoms, 245 k-points, bands at 95 k-points): 7 s on 16 vCPUs (AMD EPYC).", "Together these used 42 vCPU-minutes."]}}